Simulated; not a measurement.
{"formula": "AgIn3P2Se2", "space_group": "P-4m2", "property": "vacancy", "of": {"defect": "Se vacancy", "charge": 0}, "method": {"name": "r²SCAN+rVV10 supercell, relaxed in a fixed cell", "program": "dft", "known_error": "In 25 pure metals the vacancy's energy was 0.3 eV from the measured one on average and up to 1.1 eV off, and five vacancies other than O's in compounds with a gap were 0.2 to 1.1 eV too low; no alloy or metallic compound was checked, and of magnetic compounds only two oxides, whose O vacancies were 0.3 and 0.9 eV too high."}, "notes": ["It is in a supercell of 64 atoms that repeats every 11.8 Å.", "In the compound the chemical potential of Se is at most its element's, and wherever it is lower, the vacancy costs less by as much.", "Only the neutral defect was calculated, though in a crystal with a gap a charged one may cost less.", "The remaining notes are on the crystal's structure and ground state.", "r²SCAN+rVV10 puts Cu's and Ag's filled d levels too high, so such a compound's gap is typically 0.6 to 1.1 eV too narrow, and can close."], "values": {"formation_energy_with_its_atom_put_in_its_element_eV": 2.16, "the_same_with_no_atom_moved_eV": 3.3, "element_as": "trigonal Se (space group P3_121)", "change_of_net_moment_muB": 0.0}, "structure": {"cell": {"a": 4.175, "c": 12.172}, "sites": [["Ag", "1a", 0, 0, 0], ["In", "1d", 0, 0, 0.5], ["In", "2f", 0.5, 0.5, 0.2597], ["P", "2g", 0, 0.5, 0.3795], ["Se", "2g", 0, 0.5, 0.8686]], "relaxed_in": "r²SCAN+rVV10", "starting_structure": "a calculated one, made by putting other elements into a structure from the Materials Project or the Crystallography Open Database and relaxing it with the learned potential PET-OMat"}, "ground_state": {"method": "r²SCAN+rVV10", "program": "dft", "energy_above_hull_meV_per_atom": 12, "magnetic_order": "none"}, "notes_on_the_results": {"notes": ["Relaxing moves the nearest atoms: 2 In by 0.31 Å inwards; 2 Ag by 1.12 Å inwards. The distances that shorten by 0.4 Å or more, to under 3.6 Å, are 1 Ag–Ag from 4.18 to 2.71 Å and 4 Ag–In from 4.33 to 3.06 Å.", "The crystal's gap in r²SCAN+rVV10 is 0.44 eV, and the vacancy leaves no level deep in it, and no free electrons or holes. Its filled levels lie in the valence band or near it, so any electrons that it frees lie that low, which doesn't rule out a deep donor.", "A learned potential (PET-OMat) gave DFT its first guess. It also pushed the atoms around this vacancy to look for other minima, and the lowest that it reached in that way led DFT to the form that counts. Such a search can miss a still lower one. From the undistorted crystal, DFT reached the same energy. Also relaxed: the same site from its first guess, 0.35 eV higher (its largest move is Ag's 0.56 Å and its shortest new contact is In–In at 3.06 Å)."]}, "run_times": {"this_property": ["The learned potential PET-OMat, relaxations of a supercell with a vacancy (63 atoms, 1 defect position): 48 s on 16 vCPUs (AMD EPYC).", "r²SCAN+rVV10 relaxation in a fixed cell, 4 runs (8 k-points): from 38 s (63 atoms, 6 steps) to 89 s (63 atoms, 11 steps) on 16 vCPUs (AMD EPYC), summing to 3.8 min.", "r²SCAN+rVV10 single point, 8 runs (63 atoms): from 28 s (8 k-points) to 73 s (36 k-points) on 16 vCPUs (AMD EPYC), summing to 7.3 min.", "r²SCAN+rVV10 single point, 2 runs (8 atoms): 10 s (64 k-points) and 18 s (288 k-points) on 4 vCPUs (AMD EPYC).", "Together these used 3.2 vCPU-hours.", "Its runs, timed or not, include those on the perfect crystal, but not any shared ones behind its element's energy."]}}